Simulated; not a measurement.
{"material": "amorphous La₀.₉Sc₀.₁O₁.₅ on Si", "family": "amorphous insulators on silicon, germanium and other cubic channels", "design": {"channel": "Si", "host": "La", "guest": "Sc", "share": 0.1, "nitrogen": 0}, "what": "one cell of amorphous La₀.₉Sc₀.₁O₁.₅", "formula": "La34Sc4O57", "method": "Quenched from the melt with the learned potential PET-MAD, which also gave the vibrations, and relaxed with its cell in r²SCAN (our DFT code). The gap with vibrations is from one snapshot, so its difference from the gap at rest is noisy. A gap is at Γ. It passes over one filled level for every 20 anions, and up to as many empty ones that are spread over fewer than ten atoms. The optical permittivity is from r²SCAN in VASP.", "check_against_measurements": {"summary": "This method failed its check, against internal photoemission from one group on 12 channels and photoemission from seven groups on silicon. Between channels, a change in the insulator's conduction edge over the channel's valence edge was 0.68 eV off (root mean square), where 0.5 was allowed and predicting no change gives 0.70. A change of insulator was 0.69 eV off for electrons, against 0.64, and 0.87 for holes, against 0.92. Without silica, both were about twice as far off as predicting no change. Against internal photoemission, the conduction edges of insulators other than silica lay 0.5 eV too low on silicon, on average, and 0.5 eV too high on germanium. Barriers for holes were 0.7 eV too high on average, and Al₂O₃'s and HfO₂'s on silicon 0.9 to 2.3 eV too high. Nine of the alloy channels weren't compared, SiGe among them. The channel's gap, which the barrier for electrons subtracts, is unchecked, as are the density, the permittivity and the bonds.", "properties": {}}, "caveats": ["By our own rule, a cell is partly crystallised if its cations' strongest Bragg peak is over half a perfect crystal's. Glassy ones have 0.15 to 0.4 of it, and some lie between.", "The hybrid's gaps of these glasses can miss those of real films by about 2 eV either way. Silica's is 9.9 eV against a measured 8.9 (Afanas'ev and Stesmans, 2000)."], "quench_ps": 13.8, "partly_crystallised": true, "density_g_cm3": 5.843, "optical_permittivity_zz": 4.145, "gap_ev": {"r2scan": 3.772, "hse06": 4.759, "dielectric_dependent_pbe0": 5.421, "dielectric_dependent_pbe0_with_vibrations": 5.131}, "cations": {"La": {"anions_around": 6.206, "median_bond_angstrom": 2.45}, "Sc": {"anions_around": 5.25, "median_bond_angstrom": 2.073}}, "largest_force_left_ev_angstrom": 0.02, "structure_from_learned_potential": {"lattice_angstrom": [[11.831, 0.0, 0.0], [0.0, 11.831, 0.0], [0.0, 0.0, 11.831]], "sites_fractional": [["O", 0.9585, 0.7638, 0.9126], ["La", 0.8565, 0.1934, 0.6843], ["O", 0.0004, 0.9535, 0.0917], ["O", 0.945, 0.8971, 0.4583], ["La", 0.1534, 0.182, 0.8682], ["O", 0.5538, 0.0823, 0.0519], ["O", 0.1393, 0.5857, 0.9044], ["O", 0.6478, 0.1731, 0.3493], ["O", 0.2382, 0.1037, 0.4976], ["O", 0.8507, 0.3862, 0.6909], ["O", 0.6738, 0.2335, 0.7929], ["O", 0.9063, 0.1721, 0.8906], ["O", 0.7831, 0.6326, 0.7112], ["La", 0.5037, 0.7898, 0.0295], ["La", 0.716, 0.1276, 0.9555], ["La", 0.0053, 0.1076, 0.2083], ["O", 0.5053, 0.7707, 0.5777], ["La", 0.2635, 0.584, 0.1948], ["O", 0.9656, 0.1537, 0.4999], ["O", 0.5851, 0.4644, 0.6832], ["La", 0.3782, 0.8987, 0.5002], ["La", 0.9227, 0.3412, 0.0308], ["La", 0.386, 0.9777, 0.8085], ["Sc", 0.1864, 0.3118, 0.1555], ["O", 0.3588, 0.1801, 0.852], ["Sc", 0.8329, 0.893, 0.1257], ["O", 0.3184, 0.6089, 0.7305], ["O", 0.8102, 0.8908, 0.7289], ["O", 0.0848, 0.2212, 0.0565], ["O", 0.1783, 0.9901, 0.904], ["La", 0.7247, 0.3341, 0.2634], ["La", 0.6391, 0.9178, 0.6368], ["O", 0.1025, 0.6135, 0.3455], ["La", 0.7398, 0.5002, 0.5434], ["O", 0.8974, 0.5009, 0.9167], ["O", 0.0777, 0.4566, 0.1499], ["La", 0.7592, 0.7542, 0.8693], ["La", 0.2294, 0.9208, 0.0884], ["O", 0.0707, 0.6526, 0.6573], ["O", 0.427, 0.063, 0.371], ["O", 0.4441, 0.626, 0.1203], ["O", 0.203, 0.8066, 0.4613], ["La", 0.1018, 0.9768, 0.5649], ["La", 0.9082, 0.7579, 0.607], ["O", 0.8121, 0.0312, 0.2193], ["O", 0.7488, 0.5229, 0.165], ["La", 0.5737, 0.4934, 0.0682], ["La", 0.2102, 0.609, 0.5155], ["La", 0.4641, 0.3989, 0.3787], ["O", 0.4833, 0.0419, 0.6354], ["O", 0.5207, 0.3485, 0.1955], ["La", 0.9702, 0.9604, 0.8764], ["O", 0.0645, 0.1331, 0.7044], ["La", 0.5074, 0.6513, 0.7267], ["La", 0.4986, 0.2731, 0.7241], ["O", 0.9106, 0.283, 0.2164], ["La", 0.0573, 0.7998, 0.3141], ["O", 0.7876, 0.9368, 0.9688], ["La", 0.2921, 0.4705, 0.8765], ["La", 0.132, 0.2558, 0.5543], ["O", 0.1639, 0.3616, 0.7728], ["O", 0.411, 0.8958, 0.1623], ["La", 0.0005, 0.6346, 0.0476], ["O", 0.6676, 0.8268, 0.1622], ["La", 0.4371, 0.2378, 0.0457], ["Sc", 0.5519, 0.1259, 0.4826], ["La", 0.7148, 0.4389, 0.8342], ["La", 0.1799, 0.7596, 0.7998], ["La", 0.5687, 0.9979, 0.2376], ["O", 0.1602, 0.9954, 0.2803], ["O", 0.1573, 0.2676, 0.3237], ["O", 0.2948, 0.1707, 0.1605], ["O", 0.7251, 0.3156, 0.0263], ["La", 0.7276, 0.6703, 0.2858], ["O", 0.6162, 0.6173, 0.9122], ["O", 0.4825, 0.2743, 0.5291], ["La", 0.0074, 0.4324, 0.3453], ["O", 0.5635, 0.8418, 0.8167], ["O", 0.3263, 0.5295, 0.3713], ["O", 0.6208, 0.5024, 0.3803], ["O", 0.336, 0.8222, 0.9314], ["La", 0.013, 0.4936, 0.7471], ["O", 0.8962, 0.7457, 0.1948], ["O", 0.158, 0.7422, 0.1401], ["O", 0.2826, 0.8954, 0.6743], ["O", 0.093, 0.4438, 0.5308], ["Sc", 0.2687, 0.1174, 0.3277], ["O", 0.6262, 0.9506, 0.4345], ["O", 0.7106, 0.1104, 0.5795], ["La", 0.8105, 0.0501, 0.4199], ["O", 0.8255, 0.6557, 0.4534], ["O", 0.8344, 0.3936, 0.4146], ["O", 0.2992, 0.4069, 0.0723], ["O", 0.4884, 0.3917, 0.904], ["O", 0.0431, 0.8752, 0.7133]]}, "structure_after_r2scan": {"lattice_angstrom": [[11.926, 0.064, -0.271], [0.064, 12.129, -0.138], [-0.271, -0.138, 11.431]], "sites_fractional": [["O", 0.919, 0.7884, 0.9592], ["La", 0.839, 0.2107, 0.6761], ["O", 0.0075, 0.9707, 0.089], ["O", 0.9602, 0.8826, 0.4748], ["La", 0.176, 0.1918, 0.8714], ["O", 0.5914, 0.1312, 0.1002], ["O", 0.1328, 0.59, 0.911], ["O", 0.6474, 0.1228, 0.3592], ["O", 0.2445, 0.1, 0.5092], ["O", 0.8408, 0.4005, 0.6903], ["O", 0.6583, 0.2564, 0.7706], ["O", 0.8791, 0.1823, 0.8797], ["O", 0.7268, 0.666, 0.692], ["La", 0.4868, 0.7577, 0.025], ["La", 0.6995, 0.1417, 0.937], ["La", 0.0132, 0.1132, 0.2327], ["O", 0.4923, 0.7693, 0.5658], ["La", 0.2476, 0.5701, 0.1915], ["O", 0.9758, 0.1352, 0.4639], ["O", 0.5575, 0.4768, 0.619], ["La", 0.3607, 0.8918, 0.4983], ["La", 0.9265, 0.3431, 0.0334], ["La", 0.3925, 0.974, 0.8128], ["Sc", 0.1871, 0.304, 0.1658], ["O", 0.3837, 0.1718, 0.8607], ["Sc", 0.8512, 0.9041, 0.1126], ["O", 0.315, 0.6104, 0.7194], ["O", 0.8087, 0.8924, 0.7329], ["O", 0.0873, 0.2188, 0.0561], ["O", 0.1843, 0.0065, 0.9039], ["La", 0.7183, 0.2562, 0.2502], ["La", 0.6387, 0.8971, 0.6265], ["O", 0.0953, 0.6104, 0.3344], ["La", 0.7413, 0.5063, 0.5432], ["O", 0.8954, 0.5014, 0.9162], ["O", 0.0782, 0.4446, 0.1563], ["La", 0.7374, 0.7743, 0.8825], ["La", 0.2268, 0.9194, 0.0847], ["O", 0.057, 0.6399, 0.6647], ["O", 0.4387, 0.0327, 0.3778], ["O", 0.4149, 0.5948, 0.0818], ["O", 0.203, 0.7799, 0.4783], ["La", 0.1031, 0.9848, 0.5864], ["La", 0.9066, 0.7561, 0.616], ["O", 0.8261, 0.0334, 0.2266], ["O", 0.8269, 0.544, 0.1752], ["La", 0.6262, 0.5123, 0.1275], ["La", 0.1961, 0.5874, 0.5144], ["La", 0.4924, 0.4343, 0.4013], ["O", 0.4866, 0.0237, 0.6313], ["O", 0.5446, 0.3623, 0.2145], ["La", 0.9618, 0.9783, 0.8767], ["O", 0.0518, 0.145, 0.7062], ["La", 0.507, 0.6478, 0.7075], ["La", 0.4728, 0.2877, 0.7174], ["O", 0.9081, 0.2809, 0.2172], ["La", 0.0755, 0.8029, 0.3199], ["O", 0.779, 0.9724, 0.965], ["La", 0.3103, 0.4968, 0.8986], ["La", 0.122, 0.2543, 0.5294], ["O", 0.1917, 0.3666, 0.7786], ["O", 0.4184, 0.8993, 0.1414], ["La", 0.981, 0.6375, 0.0588], ["O", 0.6733, 0.8193, 0.1277], ["La", 0.4446, 0.2599, 0.0591], ["Sc", 0.5449, 0.12, 0.4932], ["La", 0.7036, 0.4474, 0.8443], ["La", 0.1851, 0.7528, 0.7919], ["La", 0.5754, 0.9813, 0.2267], ["O", 0.1834, 0.9868, 0.2867], ["O", 0.1602, 0.2399, 0.3269], ["O", 0.3153, 0.178, 0.1722], ["O", 0.7215, 0.3379, 0.0244], ["La", 0.7468, 0.7165, 0.3056], ["O", 0.6253, 0.6124, 0.9305], ["O", 0.4746, 0.2664, 0.5084], ["La", 0.9525, 0.4672, 0.3302], ["O", 0.5539, 0.8412, 0.8211], ["O", 0.3219, 0.5106, 0.3731], ["O", 0.6128, 0.5718, 0.323], ["O", 0.3282, 0.8157, 0.9228], ["La", 0.0269, 0.482, 0.7568], ["O", 0.9064, 0.7749, 0.2106], ["O", 0.1635, 0.7423, 0.1415], ["O", 0.2741, 0.9026, 0.6787], ["O", 0.0662, 0.4353, 0.5205], ["Sc", 0.2862, 0.1111, 0.3355], ["O", 0.6869, 0.8734, 0.4186], ["O", 0.7084, 0.0877, 0.5847], ["La", 0.8172, 0.0179, 0.4296], ["O", 0.8574, 0.625, 0.4516], ["O", 0.7716, 0.3754, 0.4041], ["O", 0.2897, 0.3876, 0.0668], ["O", 0.486, 0.4017, 0.8806], ["O", 0.0393, 0.8698, 0.7268]]}, "run_times": ["r²SCAN and HSE06 on the channel's crystal in our DFT code (8 atoms): 26 s on 16 vCPUs (Intel Xeon).", "melt, quench and vibrations of the glass with PET-MAD, 6 runs (95 atoms): 1,626 to 1,825 s each on 4 vCPUs (AMD EPYC).", "r²SCAN relaxation of the glass in our DFT code, 6 runs (95 atoms): 167 to 710 s each on 16 vCPUs (AMD EPYC, Intel Xeon).", "levels of the glass in our DFT code, once with HSE06 and twice with dielectric-dependent PBE0, 6 runs (95 atoms): 281 to 521 s each on 16 vCPUs (AMD EPYC).", "melt and quench of the insulator on the channel with PET-MAD, 10 runs (204 atoms): 516 to 939 s each on 16 vCPUs (AMD EPYC, Intel Xeon).", "r²SCAN relaxation of the stack in our DFT code, 10 runs (204 atoms): 164 to 266 s each on 16 vCPUs (AMD EPYC, Intel Xeon)."]}